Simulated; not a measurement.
{"formula": "Ba2PbF8", "space_group": "Cm", "property": "refractive index and optical absorption", "method": {"name": "r²SCAN by independent particles, moved to HSE06's gap, without excitons, local fields, phonons or spin–orbit coupling", "program": "dft", "known_error": "In our tests on 54 crystals with direct gaps over 1.2 eV, it missed the refractive index measured below the gap by 3% on average, while Abbe numbers were about a quarter too high, and absorption near the edge was often only half the measured."}, "notes": ["If p, d or f levels of Pb form a band edge, spin–orbit coupling mixes them, which can brighten a weak or forbidden transition, though not one that parity forbids, and can shrink the spread between polarisations.", "The onsets rest on HSE06's gap, which is too narrow in such halides, and leave out excitons, which lower a real edge and so take back part of that error. In our tests on five, that gap lay from 1.5 eV under the measured edge of absorption to 0.3 above it.", "The remaining notes are on the crystal's structure and ground state.", "The gap of a halide in r²SCAN is typically 25 to 35% too narrow, by our tests."], "caution": "The crystal's structure or ground state is in some doubt; see the notes after the results.", "structure": {"cell": {"a": 6.646, "b": 14.85, "c": 4.312, "beta": 126.15}, "sites": [["Ba", "4b", 0, 0.1702, 0], ["Pb", "2a", 0.4937, 0, 0.068], ["F", "2a", 0.1832, 0, 0.0963], ["F", "2a", 0.6331, 0, 0.6845], ["F", "4b", 0.0037, 0.2736, 0.495], ["F", "4b", 0.2741, 0.4034, 0.305], ["F", "4b", 0.2908, 0.1128, 0.7519]], "relaxed_in": "r²SCAN", "starting_structure": "a calculated one from the Alexandria database"}, "values": {"refractive_index_at_long_wavelengths": 1.61, "electronic_permittivity": 2.6, "refractive_index_at_589_nm": 1.63, "refractive_index_at_589_nm_by_polarisation": {"at 21° from c": 1.62, "at 15° from a": 1.63, "along b": 1.64}, "birefringence_at_long_wavelengths": 0.017, "birefringence_at_589_nm": 0.021, "abbe_number": 42, "onset_of_direct_absorption_at_1_per_μm_eV": 4.45, "onset_above_band_gap_eV": 0.08, "onset_of_direct_absorption_at_10_per_μm_eV": 4.82, "direct_absorption_at_589_nm_per_μm": 0, "efficiency_of_an_ideal_solar_cell_0.5_μm_thick_by_direct_absorption_percent": 0.0}, "ground_state": {"method": "r²SCAN", "program": "dft", "energy_above_hull_meV_per_atom": 45, "magnetic_order": "none"}, "notes_on_the_results": {"notes": ["Every transition is moved up by 1.32 eV, which makes the least direct gap 4.39 eV, as in HSE06. The band gap in HSE06 is 4.37 eV, and without phonons nothing is absorbed between the two.", "The transition across r²SCAN's least direct gap, at Γ, is weak: its Kane energy 2|p|²/m is 0.29 eV, as a mean over polarisations. No transition at that point up to 3.0 eV higher has a mean Kane energy of 1 eV.", "Some polarisation reaches 1 per μm at 4.40 eV, and at 4.55 eV all of them do, a spread of 0.15 eV. The first polarisation lies at 22° from a and the last at 60° from a, 81° apart.", "Up to 11 eV, the mean ε₂, smoothed by 0.1 eV, has peaks of 0.73 at 4.9 eV, 1.2 at 6.2 eV and 2.2 at 8.6 eV.", "The remaining notes are on the crystal's structure and ground state.", "The crystal lies 45 meV per atom above another structure of this formula, one built by analogy with a form of Ba₂ZrF₈, in space group Pnma."]}, "run_times": {"this_property": ["HSE06 single point with band energies (11 atoms, 45 k-points, bands at 6 k-points): 16 s on 16 vCPUs (AMD EPYC).", "r²SCAN single point with independent-particle optics (11 atoms, 105 k-points, 91 bands, k·p interpolation between the k-points): 42 s on 4 vCPUs (AMD EPYC).", "r²SCAN single point with independent-particle optics (11 atoms, 105 k-points, 1 k-point for the optics, 29 empty bands): 28 s on 4 vCPUs (Intel Xeon).", "Together these used 8.9 vCPU-minutes."]}}